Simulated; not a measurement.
{"formula": "BiSbTe3", "space_group": "P2/m", "property": "a dopant's or impurity's charge states, levels and formation energy", "of": {"defect": "In on Sb's site"}, "series": ["Guests on Sb's site in BiSbTe3 (P2/m)", "In on Sb's site in different crystals"], "results": {"r²SCAN+rVV10": {"method": {"name": "r²SCAN+rVV10 supercell at one k-point, searched from several starting structures in PBEsol, corrected for its size, and set against HSE06's band edges, with the energies of the states that are stable or nearly so from a larger supercell of 100 atoms at four k-points", "program": "VASP 6.6.1 for the supercells and the alignment of the band edges, and our DFT code for the host's permittivities, gap in HSE06 and competing phases, with our own scripts for the search, the relaxations and the size correction", "known_error": "As it's run here, against 16 measured levels of s and p elements on a site (12 in Si or Ge), this method was 0.09 eV off on average, or 7% of the gap (34% at worst), where guessing mid-gap is 31% off. That passed our mark. It gave no value for 2 more. For impurities of all sorts it missed our pass mark in Ge, since it lacked over a fifth of the levels and it often mistook the change from one guest to another: 29 levels were 24% of the gap off on average, and mostly too high. The tests of the method as it's run here weren't blind: the calculation, and our rules for which values count, were refined after results on those cases had been seen, though nothing was fitted to them. Formation energies were checked only for 8 interstitial 3d metals in Si, and were 0.43 eV (16%) from measured ones on average, and mostly too low.", "formation_energies": "They are VASP's, all lowered by 0.01 eV, which is our DFT code's difference from it on single points at a charge of 0, each with its own elements. That is because VASP's PAW files here are lighter."}, "values": {"host_band_gap_in_HSE06_eV": 0.6, "stable_charges": [0], "further_charges_may_be_stable": true, "transition_levels": [], "formation_energy_with_fermi_level_at_valence_band_top_eV": {"0": 0.17}, "formation_energy_with_fermi_level_in_mid_gap_eV": 0.17, "growth_for_these_energies": {"favours_the_defect": "most", "chemical_potentials_from_elements_at_0_K_eV": {"In": -1.02, "Sb": -0.31}, "in_equilibrium_with": ["solid Sb₂Te₃ from the Materials Project", "solid In₂Te₃ from our own calculations"]}}, "bader_charges": {"method": "Bader's partition of r²SCAN+rVV10's density in our DFT code, on VASP's structures and spins, in units of e. They are usually much smaller than formal charges.", "by_the_cell's_charge": {"0": {"guest": 0.85, "atom_that_it_replaces": 0.6, "nearest_neighbours": [{"element": "Te", "count": 6, "mean_charge": -0.53, "in_the_perfect_crystal": -0.48}]}}}, "second_code": {"method": "Our DFT code repeated the stable states in r²SCAN+rVV10 as single points on VASP's structures and spins, with its own PAW files and its own energies of the elements. It then searched each for a lower electronic state, with the spin free and the atoms held. The structures, the band edges, any change in a larger supercell and any hydrogen-like estimate are taken from the first calculation, so those aren't checked.", "formation_energy_from_the_elements_in_mid_gap": {"VASP_eV": -0.53, "dft_eV": -0.54, "difference_as_percent": -2.4}, "search_by_charge": {"0": "It found no state more than 0.05 eV lower."}}}, "HSE06": {"method": {"name": "HSE06 supercell at one k-point, with the atoms relaxed from where r²SCAN+rVV10 left them after a search in PBEsol, and corrected for its size, with r²SCAN+rVV10's changes of energy in a larger supercell of 100 atoms at four k-points", "program": "Our DFT code, after the semilocal runs in VASP 6.6.1, with our own scripts for the search, the relaxations and the size correction", "known_error": "As it's run here, against 18 measured levels of s and p elements on a site (13 in Si or Ge), this method was 0.08 eV off on average, or 9% of the gap (36% at worst), and mostly too high, where guessing mid-gap is 32% off. That passed our mark. For impurities of all sorts it missed our pass mark in Ge, since it lacked over a fifth of the levels and it often mistook the change from one guest to another: 30 levels were 24% of the gap off on average, and mostly too high. The tests of the method as it's run here weren't blind: the calculation, and our rules for which values count, were refined after results on those cases had been seen, though nothing was fitted to them."}, "values": {"host_band_gap_eV": 0.63, "stable_charges": [0, -2], "further_charges_may_be_stable": true, "transition_levels": [{"charges": "0/-2", "above_valence_band_eV": 0.55, "below_conduction_band_eV": 0.09}]}}, "DD-RSH-CAM": {"method": {"name": "DD-RSH-CAM supercell at one k-point, with the atoms relaxed from where r²SCAN+rVV10 left them after a search in PBEsol, and corrected for its size, with r²SCAN+rVV10's changes of energy in a larger supercell of 100 atoms at four k-points", "program": "Our DFT code, after the semilocal runs in VASP 6.6.1, with our own scripts for the search, the relaxations and the size correction", "known_error": "As it's run here, against 16 measured levels of s and p elements on a site (13 in Si or Ge), this method was 0.10 eV off on average, or 10% of the gap (42% at worst), and mostly too high, where guessing mid-gap is 31% off. That passed our mark. It gave no value for 2 more. For impurities of all sorts it missed our pass mark in Ge, since it lacked over a fifth of the levels and it often mistook the change from one guest to another: 30 levels were 23% of the gap off on average, and mostly too high. The tests of the method as it's run here weren't blind: the calculation, and our rules for which values count, were refined after results on those cases had been seen, though nothing was fitted to them."}, "values": {"host_band_gap_eV": 0.47, "stable_charges": null, "transition_levels": [{"charges": "0/-2", "above_valence_band_eV": null, "below_conduction_band_eV": null}]}}}, "agreement": "The functionals r²SCAN+rVV10 and HSE06 disagree on whether this defect can turn negative (an acceptor level): in r²SCAN+rVV10 it is stable at a charge of 0; in HSE06 at 0 and −2. A level counts here however deep it is, and needn't dope the crystal. In r²SCAN+rVV10 a state at a disputed charge isn't counted, so that difference may not be real. Further charges may be stable in each. The defect has no settled list of charges in DD-RSH-CAM. No level has a value in two of them. Levels that aren't settled in DD-RSH-CAM are left out of this comparison, and may differ more. These results aren't independent: the hybrids start from r²SCAN+rVV10's structures and spins, or from each other's, and try no other charge, and r²SCAN+rVV10 takes HSE06's band edges.", "formation_energy_from_the_elements_in_mid_gap": {"about": "The guest comes from its element at 0 K, and any atom that it replaces returns to its own, so no compound limits their chemical potentials. The Fermi level is in the middle of HSE06's gap, and each method has its own lowest charge there. The elements have r²SCAN's structures and magnetic orders in each method, but for weak moments and moves worth under 0.05 eV, and any change that r²SCAN found in a larger supercell is added in each. Unless it's noted otherwise, the r²SCAN and rev-vdW-DF2 values are VASP's, shifted by our DFT code's difference from it on single points in r²SCAN. The HSE06 value comes from the same code and supercells as its levels, with no dispersion forces. The rev-vdW-DF2 value comes from single points in VASP on r²SCAN's structures and spins, at each charge within 0.5 eV of the lowest in r²SCAN. HSE06's and rev-vdW-DF2's formation energies haven't been checked against measurements.", "r²SCAN+rVV10": {"program": "VASP, shifted towards our DFT code", "charge": 0, "energy_eV": -0.54}, "HSE06": {"program": "our DFT code", "charge": 0, "energy_eV": -0.49, "by_charge_with_fermi_level_at_valence_band_top_eV": {"0": -0.49, "−2": 0.6}}, "rev-vdW-DF2": {"program": "VASP, shifted towards our DFT code", "charge": 0, "energy_eV": -0.25}, "agreement": {"on_the_sign": "they agree", "spread_eV": 0.29, "spread_as_percent_of_the_mean_size": 68}}, "explaining_quantities": {"about": "These are for the first supercell, and the charges that came out stable, except those whose energy is only an estimate. Each functional relaxes from the last one's structure, and stops once it's predicted to gain under 8 meV more (16 in r²SCAN, after its first step), so distances may be a few hundredths of an Å off its own minimum, or still the last one's. One k-point can split bonds that should be equal, by as much as 6% for a soft centre in a narrow gap, and so a splitting of that size doesn't show a real distortion. A guest's move off its site may be false too. Orbitals are Kohn–Sham ones at the supercell's one k-point, which misses the band edges, and count from that functional's own valence-band top with no correction for the cell's charge, so they aren't transition levels. The nearest atoms needn't all be bonded.", "host_band_edges_on_r²SCAN+rVV10's_structure_with_the_mean_potentials_aligned": {"r²SCAN+rVV10": {"valence_band_top_eV": 0.0, "conduction_band_bottom_eV": 0.44}, "HSE06": {"valence_band_top_eV": -0.16, "conduction_band_bottom_eV": 0.44}}, "host_static_permittivity_in_r²SCAN_principal_values": [27.1, 157.0, 159.9], "r²SCAN+rVV10": {"moments_and_shares": "within VASP's atomic spheres", "nearest_atoms_of_the_replaced_atom_Å": {"Te": [2.98, 3.01, 3.02, 3.19, 3.2, 3.22]}, "by_charge": {"0": {"no_atom_moved_in_this_functional": true, "nearest_atoms_Å": {"Te": [2.96, 2.96, 2.98, 3.11, 3.13, 3.23]}, "guest_off_its_site_Å": 0.04, "largest_move_of_a_host_atom_Å": 0.07, "the_cell's_moment_μB": 0, "highest_filled_orbital": {"eV": -0.26, "percent_on_the_guest": 1}, "lowest_empty_orbital": {"eV": 0.49, "percent_on_the_guest": 24}}}}, "HSE06": {"moments_and_shares": "Hirshfeld's and Voronoi's, in our DFT code", "nearest_atoms_of_the_replaced_atom_Å": {"Te": [2.96, 2.99, 3.0, 3.18, 3.2, 3.21]}, "by_charge": {"0": {"nearest_atoms_Å": {"Te": [2.94, 2.95, 2.95, 3.08, 3.1, 3.21]}, "guest_off_its_site_Å": 0.04, "largest_move_of_a_host_atom_Å": 0.09, "the_cell's_moment_μB": 0, "highest_filled_orbital": {"eV": -0.24, "percent_on_the_guest": 1}, "lowest_empty_orbital": {"eV": 0.83, "percent_on_the_guest": 16}}, "-2": {"nearest_atoms_Å": {"Te": [3.17, 3.18, 3.19, 3.28, 3.29, 3.31]}, "guest_off_its_site_Å": 0.04, "largest_move_of_a_host_atom_Å": 0.24, "the_cell's_moment_μB": 0, "highest_filled_orbital": {"eV": 0.25, "percent_on_the_guest": 19}, "lowest_empty_orbital": {"eV": 0.97, "percent_on_the_guest": 1}}}}, "DD-RSH-CAM": {"moments_and_shares": "Hirshfeld's and Voronoi's, in our DFT code", "nearest_atoms_of_the_replaced_atom_Å": {"Te": [2.97, 3.0, 3.01, 3.19, 3.2, 3.22]}, "by_charge": {"0": {"is_settled": false, "nearest_atoms_Å": {"Te": [2.96, 2.97, 2.98, 3.1, 3.12, 3.22]}, "guest_off_its_site_Å": 0.04, "largest_move_of_a_host_atom_Å": 0.08, "the_cell's_moment_μB": 0, "highest_filled_orbital": {"eV": -0.26, "percent_on_the_guest": 1}, "lowest_empty_orbital": {"eV": 0.63, "percent_on_the_guest": 16}}, "-2": {"is_settled": false, "nearest_atoms_Å": {"Te": [3.15, 3.16, 3.17, 3.27, 3.27, 3.29]}, "guest_off_its_site_Å": 0.04, "largest_move_of_a_host_atom_Å": 0.22, "the_cell's_moment_μB": 0, "highest_filled_orbital": {"eV": 0.24, "percent_on_the_guest": 18}, "lowest_empty_orbital": {"eV": 0.78, "percent_on_the_guest": 1}}}}}, "structure": {"host": {"relaxed_in": "r²SCAN+rVV10", "relaxed_by": "our DFT code", "cell": {"a": 7.526, "b": 4.339, "c": 10.692, "beta": 103.61}, "sites": [["Bi", "2m", 0.3967, 0, 0.1951], ["Sb", "2n", 0.1013, 0.5, 0.8084], ["Te", "1a", 0, 0, 0], ["Te", "1e", 0.5, 0.5, 0], ["Te", "2m", 0.2064, 0, 0.646], ["Te", "2n", 0.2771, 0.5, 0.3604]], "starting_structure": "an ordered model of a disordered alloy, made by putting other elements into a structure from the Materials Project or the Crystallography Open Database and relaxing it with the learned potential PET-OMat"}, "defect_in_r²SCAN+rVV10": {"supercell_vectors_Å": [[-7.526, 8.678, 0.004], [5.016, 4.339, 10.388], [2.51, 8.678, -10.393]], "the_16_nearest_atoms_from_the_guest_by_charge_Å": {"0": [["Te", 1.21, -2.13, -1.67], ["Te", 1.2, 2.16, -1.64], ["Te", -2.43, 0.02, -1.72], ["Te", -1.17, -2.1, 1.97], ["Te", -1.17, 2.13, 1.98], ["Te", 2.54, 0.0, 2.0], ["Bi", -3.72, -2.15, -0.03], ["Bi", -3.71, 2.18, -0.03], ["Sb", 0.06, -4.31, -0.02], ["Sb", 0.05, 4.33, -0.03], ["Bi", 3.81, -2.18, -0.03], ["Bi", 3.82, 2.17, -0.04], ["Sb", -2.42, 0.02, 3.99], ["Bi", 1.31, 2.2, 4.03], ["Bi", 1.31, -2.15, 4.07], ["Te", -2.41, -4.3, -1.76]]}}}, "notes": {"on all the methods": ["Charges from 0 to −2 were calculated, in a supercell of 50 atoms whose images lie 11.5 Å apart. There, at one mean-value k-point, away from Γ, VASP relaxed 32 defect structures with PBEsol, and then, with r²SCAN+rVV10, the best at each charge that the defect held. A relaxation stops, often at its first step in the second functional, once it is predicted to gain under 4 meV more in the first or 8 meV in the second (16 after its first step), and that gain is counted. One that runs out of steps may have up to 50 meV left. The size correction (after Kumagai and Oba) uses a static permittivity of 27 to 160 by axis. Across a direct gap of only 0.47 eV that permittivity may be too large, and so the correction too small. It may also be unconverged. Of the structures in PBEsol, 12 began from random distortions, at charges of 0, −1 and −2. Where PBEsol left other forms near the best there, the lowest few were relaxed in r²SCAN+rVV10 too. That stage found no clearly lower state that is counted.", "Only the nearest neighbours are listed, so longer bonds may be left out.", "Every value leaves out spin–orbit coupling, which in r²SCAN+rVV10 narrows the host's gap by 0.35 eV (78%).", "The host was relaxed with its symmetry kept. On a coarser k-mesh that both codes took, VASP's gap with the supercell's PAW files differs from our DFT code's in HSE06 by −0.069 eV (−11.4%), and in DD-RSH-CAM by −0.055 eV (−11.9%). The conduction-band bottom is set by our DFT code's gap, so depths below it from VASP's cells would change by as much against VASP's own.", "DD-RSH-CAM's share of exact exchange comes from the electronic permittivity in r²SCAN, and wasn't made self-consistent. Fitted to the screening in the random-phase approximation on r²SCAN's bands, its inverse range is 1.17 Å⁻¹.", "Spin–orbit coupling closes the host's gap in r²SCAN, or nearly does, and may invert its bands, so that gap's change may understate how far the edges move.", "The search can still miss a lower structure. In 91 settled defects of a random sample, twelve further random starting structures at each charge that they held lowered the least energy at some Fermi level by over 0.1 eV in 11, in r²SCAN's first supercell. The median of those falls was 0.4 eV (17% of the gap), and the largest 1.9 eV. Counting unstable charges too, 27 of 424 states fell by over 0.1 eV. This record's values include no such further random structures.", "To scale any error here, 0.1 eV is 17% of this crystal's gap in HSE06. The tests and other runs of ours that the methods' notes cite mostly used earlier builds of the programs."], "on r²SCAN+rVV10": ["Aligned by the mean electrostatic potential, HSE06's valence-band top lies 0.16 eV below r²SCAN+rVV10's, and its conduction-band bottom 0.01 eV above r²SCAN+rVV10's, whose gap is 0.44 eV with the supercell's settings. Unless it is said below, a deep level stays put while those edges move, so its depth changes by that edge's shift.", "With r²SCAN+rVV10, VASP also relaxed the states that are stable or nearly so in a larger supercell, of 100 atoms whose images lie 15.1 Å apart, and corrected them likewise. That changed their energies by +0.05 eV at 0. In that cell they and the perfect crystal were last relaxed with four k-points in place of one, which by itself changed their energies by up to 0.01 eV. The results include those changes, while the structures are the first cell's. Any other charge takes the change of the nearest one that was repeated. Counting from the valence-band top, the first cell alone gave no level in the gap.", "The defect is neutral at every Fermi level, with no level in the gap.", "At a charge of 0, it has 6 Te at 2.96 to 3.23 Å, where Sb had 6 Te at 2.99 to 3.21 Å.", "These energies put the crystal 2 meV per atom above its competing phases of other formulas, which is within the functional's error, so it is taken as level with them, which narrows the chemical potentials' range or fixes them.", "No run was made at a positive charge, since the search stops where PBEsol shows no level of the defect's own for more holes, so such a state isn't ruled out. No sure result came of the search for a distortion that traps a hole at a charge of −2, so a lower state at a charge of −1 may have been missed.", "These further numbers aren't settled. A state at a charge of −2 isn't counted, since a carrier is too loosely held for this method to be trusted on its energy. If it is counted, then by r²SCAN+rVV10's own states, at 0, −1 and −2, (0/−2) lies 0.06 eV below the conduction-band bottom. A carrier in a wide orbital is counted from its band edge there, and moves with it from r²SCAN to HSE06. The energy of so spread an electron depends on the cell. At its one k-point, the perfect crystal's lowest empty level lies 0.20 eV above the conduction-band bottom.", "The chemical potentials rest on energies at 0 K in r²SCAN+rVV10, by our DFT code, of the elements, the host and any competing phases, each relaxed within its symmetry and searched for lower magnetic states in small cells. Those phases were picked from lists of known and predicted crystals by earlier calculations and learned potentials' estimates, so one may have been missed. Unmeasured cells that seem to be only the host with a little of the guest weren't counted.", "The formation energy depends only on the difference between the two chemical potentials, and other pairs may give the same."], "on HSE06": ["Our DFT code then relaxed the perfect cell and three of the defect's structures in HSE06, on the same lattice but without dispersion forces. The perfect cell's atoms moved by up to 0.05 Å, which gained 0.05 eV, and the defect's structures were given the same moves beforehand. The valence-band top and the gap of 0.63 eV are HSE06's by our DFT code for the crystal's own cell, whose atoms were relaxed likewise, but on a k-mesh and with its symmetry kept. That widened the gap by 0.03 eV.", "At each structure's end our DFT code searched for a lower electronic state, with the net spin free. The atoms were held in that search, so it can miss a state that is lower only once they have moved. For the states that count it found none more than 0.03 eV lower.", "With r²SCAN+rVV10, VASP also relaxed the states that are stable or nearly so in a larger supercell, of 100 atoms whose images lie 15.1 Å apart, and corrected them likewise. That changed their energies by +0.05 eV at 0. In that cell they and the perfect crystal were last relaxed with four k-points in place of one, which by itself changed their energies by up to 0.01 eV. HSE06 wasn't run in that cell, and its energies at those charges are given the same changes. Any other charge takes the change of the nearest one that was repeated.", "As the Fermi level rises through the gap, the defect's charge goes from 0 to −2. (0/−2) lies 0.55 eV above the valence-band top and 0.09 eV below the conduction-band bottom. It takes more than one electron at once, but there the charge −1 lies 0.05 eV higher, so near that a negative U isn't shown. No positive state was found to be stable in the gap.", "Counting from the valence-band top, the study from r²SCAN+rVV10's energies, in HSE06's gap of 0.60 eV on r²SCAN's structure, has no level in the gap.", "At a charge of −2, it has 6 Te at 3.17 to 3.31 Å, where Sb had 6 Te at 2.96 to 3.20 Å. At a charge of 0, it has 6 Te at 2.94 to 3.21 Å, where Sb had 6 Te at 2.96 to 3.20 Å.", "The defect's own relaxation in HSE06 gained 0.01 eV at 0, 0.00 eV at −1 and 0.04 eV at −2.", "No run was made at a positive charge, since the search stops where PBEsol shows no level of the defect's own for more holes, so such a state isn't ruled out. That near the conduction-band bottom, and at so high a charge, (0/−2) may not lie in the gap at all, given the error of the correction for the cell's size. No sure result came of the search for a distortion that traps a hole at a charge of −2, so a lower state at a charge of −1 may have been missed."], "on DD-RSH-CAM": ["Our DFT code then relaxed the perfect cell and three of the defect's structures in DD-RSH-CAM, on the same lattice but without dispersion forces. The perfect cell's atoms moved by up to 0.02 Å, which gained 0.00 eV, and the defect's structures were given the same moves beforehand. The valence-band top and the gap of 0.47 eV are DD-RSH-CAM's by our DFT code for the crystal's own cell, whose atoms were relaxed likewise, but on a k-mesh and with its symmetry kept. That widened the gap by 0.01 eV. DD-RSH-CAM's share of exact exchange falls from 100% at short range to 3% at long range, which is the inverse of the crystal's electronic permittivity, and is half way between at 0.4 Å.", "At each structure's end our DFT code searched for a lower electronic state, with the net spin free. The atoms were held in that search, so it can miss a state that is lower only once they have moved. For the states that count it found none more than 0.03 eV lower.", "With r²SCAN+rVV10, VASP also relaxed the states that are stable or nearly so in a larger supercell, of 100 atoms whose images lie 15.1 Å apart, and corrected them likewise. That changed their energies by +0.05 eV at 0. In that cell they and the perfect crystal were last relaxed with four k-points in place of one, which by itself changed their energies by up to 0.01 eV. DD-RSH-CAM wasn't run in that cell, and its energies at those charges are given the same changes. Any other charge takes the change of the nearest one that was repeated.", "As the Fermi level rises through the gap, the defect's charge seems to go from 0 to −2. (0/−2) isn't settled: at a charge of −1, no sure result came of the search for a distortion that traps its hole. Whatever that state's energy, the charges 0 and −2 cross 0.43 eV above the valence-band top and 0.04 eV below the conduction-band bottom. The charge of 0 may not be stable at all, since the state at a charge of −1 may lie lower. No positive state was found to be stable in the gap.", "Counting from the valence-band top, the study from r²SCAN+rVV10's energies, in HSE06's gap of 0.6 eV, has no level in the gap.", "At a charge of −2, it has 6 Te at 3.15 to 3.29 Å, where Sb had 6 Te at 2.98 to 3.21 Å. At a charge of 0, it has 6 Te at 2.96 to 3.22 Å, where Sb had 6 Te at 2.98 to 3.21 Å.", "The defect's own relaxation in DD-RSH-CAM gained 0.01 eV at 0 and 0.02 eV at −2.", "No run was made at a positive charge, since the search stops where PBEsol shows no level of the defect's own for more holes, so such a state isn't ruled out. No sure result came of the search for a distortion that traps a hole at a charge of −2, so a lower state at a charge of −1 may have been missed.", "These further numbers aren't settled. A state at a charge of −1 isn't counted, since a carrier is held only weakly or loosely, and a distortion that wasn't calculated might trap it. If it is counted, then by DD-RSH-CAM's own states, at 0, −1 and −2, the metastable (−1/−2) lies 0.07 eV below the conduction-band bottom, and the uncounted state at a charge of −1 misses being stable by 0.03 eV. The energy of so spread an electron depends on the cell. At its one k-point, the perfect crystal's lowest empty level lies 0.25 eV above the conduction-band bottom, and the electron gains up to 0.06 eV by exchange with itself."]}, "run_times": ["HSE06 single point, with a search for lower states, in our DFT code (50 atoms): 13 s on one H100.", "HSE06 relaxation, with a search for lower states, in our DFT code, 4 runs (50 atoms): 161 to 1,319 s each on 8 vCPUs (AMD EPYC, Intel Xeon).", "HSE06 band edges of the host in our DFT code (10 atoms): 12 s on 16 vCPUs (AMD EPYC).", "HSE06 relaxation of the host's own cell in our DFT code (10 atoms): 47 s on 8 vCPUs (AMD EPYC).", "HSE06 band edges of the host in our DFT code (10 atoms): 24 s on 8 vCPUs (AMD EPYC).", "DD-RSH-CAM single point, with a search for lower states, in our DFT code (50 atoms): 219 s on 8 vCPUs (AMD EPYC).", "DD-RSH-CAM relaxation, with a search for lower states, in our DFT code, 4 runs (50 atoms): 155 to 907 s each on 8 vCPUs (AMD EPYC, Intel Xeon).", "DD-RSH-CAM band edges of the host in our DFT code (10 atoms): 14 s on 16 vCPUs (AMD EPYC).", "DD-RSH-CAM relaxation of the host's own cell in our DFT code (10 atoms): 58 s on 8 vCPUs (AMD EPYC).", "DD-RSH-CAM band edges of the host in our DFT code (10 atoms): 74 s on 8 vCPUs (Intel Xeon).", "HSE06 single point of a reference in our DFT code, 2 runs (1 to 2 atoms): 15 to 18 s each on 8 vCPUs (AMD EPYC).", "r²SCAN+rVV10 single point, with a search for lower states, in our DFT code, 2 runs (50 atoms): 44 to 180 s each on 8 vCPUs (AMD EPYC, Intel Xeon).", "r²SCAN+rVV10 single point of a reference in our DFT code, 2 runs (1 to 2 atoms): 3 to 5 s each on 8 vCPUs (AMD EPYC, Intel Xeon)."]}